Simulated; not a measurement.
{"formula": "Rb2Sn2BiSb", "space_group": "P3m1", "property": "relaxed structure and formation energy", "method": {"name": "r²SCAN+rVV10", "program": "dft"}, "notes": ["A learned potential took the relaxation's first steps, and DFT finished it. No distortion of lower symmetry was looked for, except any that an order of spins or orbitals brings, so the crystal may be unstable against one.", "The values with spin–orbit coupling rest on a further run, with no atom moved. All the others leave it out.", "The hull is built from a list of measured and predicted phases of these elements, in the same method. Most of those were relaxed by a learned potential and then loosely by DFT, which in a few left the potential's cell as it was.", "Without spin–orbit coupling, which lowers free atoms of Tl, Pb, Bi and Po, the cohesive energy is too high.", "A label such as Rb1 counts that element's sites, in the structure's order.", "Our list of phases has no other structure of this formula, so none was compared.", "Its two gaps alone don't show whether spin–orbit coupling has inverted the bands.", "Without spin–orbit coupling, the gap in r²SCAN+rVV10 of a compound of Pb, Bi or Po can be far wider than the real one, as it is in PbTe and Bi₂Te₃.", "With spin–orbit coupling a gap in r²SCAN+rVV10 is usually too narrow, unless the bands are inverted, so it needn't be nearer the real one than the gap without."], "caution": "Some of these results are doubtful; see the notes after them.", "structure": {"cell": {"a": 4.472, "c": 13.551}, "sites": [["Rb", "1a", 0, 0, 0], ["Rb", "1b", "1/3", "2/3", 0.4949], ["Sn", "1c", "2/3", "1/3", 0.2937], ["Sn", "1c", "2/3", "1/3", 0.7987], ["Bi", "1a", 0, 0, 0.6897], ["Sb", "1b", "1/3", "2/3", 0.1913]], "relaxed_in": "r²SCAN+rVV10", "before_relaxation": {"source": "a calculated one from the Open Quantum Materials Database", "space_group": "P3m1", "cell": {"a": 4.534, "c": 13.771}, "sites": [["Rb", "1a", 0, 0, 0], ["Rb", "1b", "1/3", "2/3", 0.4945], ["Sn", "1c", "2/3", "1/3", 0.2933], ["Sn", "1c", "2/3", "1/3", 0.798], ["Bi", "1a", 0, 0, 0.6897], ["Sb", "1b", "1/3", "2/3", 0.1914]]}}, "values": {"formation_energy_eV_per_atom": -0.389, "energy_above_hull_meV_per_atom": 1, "cohesive_energy_eV_per_atom": 2.71, "band_gap_eV": 0.26, "gap_is_direct": false, "least_direct_gap_eV": 0.36, "density_g_per_cm3": 5.23, "volume_Å3_per_atom": 39.12, "magnetic_order": "none", "formation_energy_with_spin_orbit_eV_per_atom": -0.383, "band_gap_with_spin_orbit_eV": 0.06, "least_direct_gap_with_spin_orbit_eV": 0.11, "dimensions_of_bonding": 3, "is_polar": true, "nearest_neighbours_Å": {"Sn–Sb": 2.93, "Sn–Bi": 2.97, "Rb–Sb": 3.66, "Rb–Bi": 3.69}, "neighbours": {"Rb1": "3 Sb at 3.66 Å, 3 Sn at 3.76 Å, 1 Bi at 4.20 Å and 6 Rb at 4.47 Å", "Rb2": "3 Bi at 3.69 Å, 3 Sn at 3.76 Å, 1 Sb at 4.11 Å and 6 Rb at 4.47 Å", "Sn1": "3 Sb at 2.93 Å and 3 Rb at 3.76 Å", "Sn2": "3 Bi at 2.97 Å and 3 Rb at 3.76 Å", "Bi": "3 Sn at 2.97 Å and 3 Rb at 3.69 Å [1 more Rb at 4.20 Å]", "Sb": "3 Sn at 2.93 Å and 3 Rb at 3.66 Å [1 more Rb at 4.11 Å]"}, "lowest_mixture_of_other_formulas": [{"formula": "RbSnBi", "space_group": "P6_3mc", "share_of_atoms": 0.5, "formation_energy_eV_per_atom": -0.352, "structure_is_from": "Alexandria"}, {"formula": "RbSnSb", "space_group": "P6_3mc", "share_of_atoms": 0.5, "formation_energy_eV_per_atom": -0.429, "structure_is_by_analogy": true}], "energy_above_that_mixture_meV_per_atom": 1}, "notes_on_the_results": {"notes": ["With a gap as narrow as this crystal's, r²SCAN+rVV10 can put the wrong valley lowest, as it does in Ge.", "The formation energy is relative to bcc Rb, grey Sn, rhombohedral Bi and rhombohedral Sb.", "No moments survive from a start with parallel spins.", "The band gap is indirect, from a point near k = (0.04, 0.02, 0) to Γ. At their nearest, the two edges' k-points lie 0.08 Å⁻¹ apart. The least direct gap lies at a point near k = (0.02, 0, 0). Here k is in the reciprocal axes of the conventional cell."], "on_the_method": {"known_error": "On compounds with a large volume per atom in our tests, it missed measured formation enthalpies by 0.06 eV per atom and volumes by 1.7% on average. Its competing phases and elements may have used any of our builds. Put on one zero, their energies agreed within 0.13 meV per atom in nine of ten, but about one magnetic run in fifty ended in another state."}}, "run_times": {"relaxation_and_ground_state": ["The learned potential PET-MAD, first guess at the structure, which DFT may not use (6 atoms): 14 s on 4 vCPUs (Intel Xeon).", "r²SCAN+rVV10 single point, 4 runs (6 atoms): from 7 s (72 k-points, light settings) to 14 s (50 k-points, spin-polarised) on 4 vCPUs (Intel Xeon), summing to 43 s.", "r²SCAN+rVV10 relaxation (6 atoms, 144 k-points, 7 steps): 31 s on 4 vCPUs (Intel Xeon).", "r²SCAN+rVV10 relaxation (6 atoms, 225 k-points, 5 steps): 8 s on 16 vCPUs (AMD EPYC).", "r²SCAN+rVV10 single point with band energies, 4 runs (6 atoms, 144 k-points): from 15 s (bands at 19 k-points) to 35 s (bands at 70 k-points) on 4 vCPUs (Intel Xeon), summing to 94 s.", "r²SCAN+rVV10+SOC single point with band energies, 2 runs (6 atoms, 72 k-points): 9 s (bands at 10 k-points) and 15 s (with a search for the band edges over many further k-points) on 16 vCPUs (Intel Xeon).", "Together these used 21 vCPU-minutes."]}}